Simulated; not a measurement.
{"material": "amorphous Si₁O₀.₈N₀.₈ on In₂AsP", "family": "amorphous insulators on silicon, germanium and other cubic channels", "design": {"channel": "In2AsP", "host": "Si", "guest": null, "share": 0.2, "nitrogen": 0.5}, "what": "one periodic stack of amorphous Si₁O₀.₈N₀.₈ and In₂AsP(001), with two interfaces", "formula": "In48As20N60O60P20Si69", "method": "A stack is periodic, with two abrupt interfaces on In₂AsP(001), and has no native oxide, interlayer, hydrogen or fixed charge. Both of the channel's faces end in In. The insulator has just enough extra anions to take the electrons of the faces' cut bonds. The channel is an unstrained, ordered cell of eight atoms, and not a random alloy. The insulator was melted and quenched between the faces by the learned potential PET-MAD, with every mass set to 25 u, under restraints that keep the channel whole, its back bonds free of anions, the anions apart and the film unpolarised. Then r²SCAN relaxed it for up to about eight steps at one k-point, with the channel's inner planes held, and lined up the two sides by the potentials at their atoms. The insulator's edges are medians over 5 cells of the glass alone, which PET-MAD quenched and r²SCAN relaxed. They are from PBE0 with 1/ε∞ of exact exchange, in one snapshot of PET-MAD's zero-point and 300 K vibrations. The channel's edges are HSE06's at r²SCAN's lattice, with the valence edge raised as spin–orbit coupling raises r²SCAN's. The code is our DFT code, but for the channel's lattice and spin–orbit shift and the glass's ε∞, which are VASP's.", "check_against_measurements": {"summary": "This method failed its check, against internal photoemission from one group on 12 channels and photoemission from seven groups on silicon. Between channels, a change in the insulator's conduction edge over the channel's valence edge was 0.68 eV off (root mean square), where 0.5 was allowed and predicting no change gives 0.70. A change of insulator was 0.69 eV off for electrons, against 0.64, and 0.87 for holes, against 0.92. Without silica, both were about twice as far off as predicting no change. Against internal photoemission, the conduction edges of insulators other than silica lay 0.5 eV too low on silicon, on average, and 0.5 eV too high on germanium. Barriers for holes were 0.7 eV too high on average, and Al₂O₃'s and HfO₂'s on silicon 0.9 to 2.3 eV too high. Nine of the alloy channels weren't compared, SiGe among them. The channel's gap, which the barrier for electrons subtracts, is unchecked, as are the density, the permittivity and the bonds.", "properties": {}}, "caveats": ["The potential feels no long-range field, and it sets where the ions near the interface end up, and so the interface's dipole. Melting eight pairs again in r²SCAN moved their mean barriers by up to 0.7 eV, and the standard errors leave that out.", "A stack has a gap if r²SCAN gives it over 0.3 eV at its one k-point. The others are averaged in, and the mean is unsound if they are the majority.", "By our own rule, a cell is partly crystallised if its cations' strongest Bragg peak is over half a perfect crystal's. Glassy ones have 0.15 to 0.4 of it, and some lie between.", "The hybrid's gaps of these glasses can miss those of real films by about 2 eV either way. Silica's is 9.9 eV against a measured 8.9 (Afanas'ev and Stesmans, 2000)."], "this_stack": {"electron_barrier_ev": 3.054, "hole_barrier_ev": 2.63, "r2scan_gap_at_one_k_point_ev": 0.006}, "mean_of_all_stacks": {"electron_barrier_ev": 3.92, "hole_barrier_ev": 1.765, "percent_with_a_gap": 50.0}, "partly_crystallised": false, "strongest_bragg_peak_of_the_cations": 0.154, "mean_atom_of_the_channel_faces": {"bonds_to_insulator_anions": 1.562, "bonds_to_insulator_cations": 0.125, "bonds_along_the_face": 0.125, "share_with_under_four_bonds": 0.312}, "largest_force_left_ev_angstrom": 0.095, "quench_ps": 13.8, "structure_from_learned_potential": {"lattice_angstrom": [[12.012, 0.0, 0.0], [0.0, 12.012, 0.0], [0.0, 0.0, 34.879]], "sites_fractional": [["In", 0.0422, 0.034, 0.4314], ["In", 0.2492, 0.2381, 0.4159], ["In", 0.9955, 0.4943, 0.4317], ["In", 0.2521, 0.7635, 0.4191], ["In", 0.5081, 0.9727, 0.4367], ["In", 0.7676, 0.2879, 0.436], ["In", 0.5224, 0.5186, 0.4217], ["In", 0.7254, 0.7211, 0.4386], ["P", 0.1208, 0.3794, 0.3874], ["As", 0.4003, 0.1136, 0.3868], ["P", 0.1207, 0.8841, 0.3851], ["As", 0.3731, 0.6226, 0.383], ["P", 0.6314, 0.3731, 0.3878], ["As", 0.8818, 0.1382, 0.3921], ["P", 0.6293, 0.8619, 0.3913], ["As", 0.8745, 0.6307, 0.3904], ["In", 0.0017, 0.2487, 0.3431], ["In", 0.2529, 0.006, 0.3431], ["In", 0.0015, 0.75, 0.3436], ["In", 0.2406, 0.4965, 0.3418], ["In", 0.509, 0.2501, 0.3429], ["In", 0.7495, 0.0027, 0.3477], ["In", 0.5094, 0.7549, 0.3428], ["In", 0.7516, 0.5048, 0.3439], ["P", 0.125, 0.125, 0.3013], ["As", 0.375, 0.375, 0.3013], ["P", 0.125, 0.625, 0.3013], ["As", 0.375, 0.875, 0.3013], ["P", 0.625, 0.125, 0.3013], ["As", 0.875, 0.375, 0.3013], ["P", 0.625, 0.625, 0.3013], ["As", 0.875, 0.875, 0.3013], ["In", 0.004, 0.0, 0.2583], ["In", 0.246, 0.25, 0.2583], ["In", 0.004, 0.5, 0.2583], ["In", 0.246, 0.75, 0.2583], ["In", 0.504, 0.0, 0.2583], ["In", 0.746, 0.25, 0.2583], ["In", 0.504, 0.5, 0.2583], ["In", 0.746, 0.75, 0.2583], ["P", 0.125, 0.375, 0.2152], ["As", 0.375, 0.125, 0.2152], ["P", 0.125, 0.875, 0.2152], ["As", 0.375, 0.625, 0.2152], ["P", 0.625, 0.375, 0.2152], ["As", 0.875, 0.125, 0.2152], ["P", 0.625, 0.875, 0.2152], ["As", 0.875, 0.625, 0.2152], ["In", 0.004, 0.25, 0.1722], ["In", 0.246, 0.0, 0.1722], ["In", 0.004, 0.75, 0.1722], ["In", 0.246, 0.5, 0.1722], ["In", 0.504, 0.25, 0.1722], ["In", 0.746, 0.0, 0.1722], ["In", 0.504, 0.75, 0.1722], ["In", 0.746, 0.5, 0.1722], ["P", 0.125, 0.125, 0.1291], ["As", 0.375, 0.375, 0.1291], ["P", 0.125, 0.625, 0.1291], ["As", 0.375, 0.875, 0.1291], ["P", 0.625, 0.125, 0.1291], ["As", 0.875, 0.375, 0.1291], ["P", 0.625, 0.625, 0.1291], ["As", 0.875, 0.875, 0.1291], ["In", 0.9978, 0.0038, 0.0869], ["In", 0.2341, 0.2608, 0.0858], ["In", 0.0001, 0.5058, 0.0843], ["In", 0.2405, 0.753, 0.0894], ["In", 0.5061, 0.0003, 0.0873], ["In", 0.736, 0.2561, 0.087], ["In", 0.5005, 0.5079, 0.0872], ["In", 0.749, 0.746, 0.0835], ["P", 0.112, 0.381, 0.0393], ["As", 0.3724, 0.1285, 0.0476], ["P", 0.1166, 0.8647, 0.0447], ["As", 0.358, 0.6231, 0.0472], ["P", 0.6177, 0.3829, 0.0429], ["As", 0.8678, 0.1335, 0.0439], ["P", 0.6212, 0.8756, 0.0414], ["As", 0.8869, 0.6314, 0.0326], ["In", 0.982, 0.258, 0.9955], ["In", 0.2118, 0.027, 0.0147], ["In", 0.0679, 0.7206, 0.9909], ["In", 0.2549, 0.4916, 0.9966], ["In", 0.4695, 0.2744, 0.0041], ["In", 0.7704, 0.9816, 0.0039], ["In", 0.4561, 0.7789, 0.0087], ["In", 0.7802, 0.4585, 0.0031], ["O", 0.2079, 0.4835, 0.7727], ["N", 0.1813, 0.6237, 0.5384], ["N", 0.1363, 0.5941, 0.8814], ["O", 0.053, 0.9937, 0.8247], ["N", 0.3107, 0.5893, 0.6266], ["Si", 0.6795, 0.2015, 0.746], ["Si", 0.2793, 0.0739, 0.8881], ["O", 0.7014, 0.2069, 0.5623], ["O", 0.9644, 0.4266, 0.8544], ["Si", 0.2756, 0.629, 0.501], ["N", 0.6023, 0.6076, 0.7719], ["Si", 0.1136, 0.5114, 0.5185], ["N", 0.9985, 0.5127, 0.4918], ["O", 0.4372, 0.3469, 0.4944], ["Si", 0.868, 0.0557, 0.5616], ["Si", 0.0985, 0.6828, 0.7651], ["O", 0.3777, 0.9863, 0.8956], ["N", 0.501, 0.3412, 0.6485], ["Si", 0.4237, 0.5626, 0.8606], ["O", 0.5001, 0.8177, 0.7865], ["Si", 0.1108, 0.1104, 0.8347], ["O", 0.4798, 0.0743, 0.6894], ["Si", 0.183, 0.0561, 0.688], ["N", 0.4567, 0.4391, 0.6511], ["Si", 0.0645, 0.9323, 0.5254], ["O", 0.8574, 0.9105, 0.9604], ["N", 0.5716, 0.1405, 0.6242], ["N", 0.5793, 0.0766, 0.4801], ["Si", 0.8569, 0.511, 0.8499], ["Si", 0.798, 0.267, 0.5359], ["O", 0.1235, 0.1761, 0.5171], ["O", 0.806, 0.8002, 0.4815], ["O", 0.916, 0.9387, 0.6571], ["Si", 0.2508, 0.8765, 0.6908], ["N", 0.7788, 0.4766, 0.8878], ["Si", 0.7181, 0.0857, 0.4886], ["N", 0.9052, 0.0184, 0.8837], ["Si", 0.4651, 0.3152, 0.7544], ["O", 0.3405, 0.1735, 0.6249], ["Si", 0.3138, 0.4634, 0.6428], ["O", 0.8307, 0.2498, 0.8913], ["Si", 0.4598, 0.2285, 0.6178], ["O", 0.086, 0.655, 0.8111], ["O", 0.2264, 0.7125, 0.7589], ["Si", 0.2998, 0.8649, 0.506], ["Si", 0.6032, 0.1032, 0.6699], ["Si", 0.9306, 0.1641, 0.8824], ["N", 0.8557, 0.8989, 0.7294], ["Si", 0.7843, 0.5182, 0.6878], ["N", 0.5409, 0.4131, 0.7273], ["Si", 0.3957, 0.0991, 0.7257], ["O", 0.018, 0.7908, 0.7608], ["N", 0.3739, 0.6069, 0.9042], ["N", 0.7911, 0.4862, 0.8069], ["Si", 0.7408, 0.5364, 0.5536], ["O", 0.7807, 0.2831, 0.7613], ["O", 0.2665, 0.9788, 0.66], ["O", 0.313, 0.4918, 0.8446], ["N", 0.3392, 0.3546, 0.9737], ["N", 0.7532, 0.8159, 0.6224], ["Si", 0.955, 0.93, 0.8486], ["O", 0.9745, 0.7446, 0.6879], ["O", 0.0285, 0.1855, 0.914], ["Si", 0.1239, 0.8605, 0.9104], ["Si", 0.8406, 0.9257, 0.4871], ["N", 0.8719, 0.8658, 0.8174], ["O", 0.911, 0.5297, 0.6735], ["N", 0.0035, 0.2038, 0.8387], ["N", 0.801, 0.4108, 0.5386], ["O", 0.4475, 0.6561, 0.829], ["O", 0.9806, 0.938, 0.4856], ["O", 0.232, 0.7837, 0.9038], ["Si", 0.7869, 0.3565, 0.9185], ["N", 0.9845, 0.3856, 0.7789], ["Si", 0.186, 0.3482, 0.5738], ["N", 0.5532, 0.198, 0.9592], ["Si", 0.446, 0.9091, 0.9269], ["Si", 0.745, 0.5839, 0.7729], ["N", 0.2411, 0.1132, 0.8444], ["N", 0.7911, 0.5011, 0.7362], ["O", 0.6121, 0.6215, 0.9084], ["O", 0.5343, 0.4838, 0.862], ["O", 0.8046, 0.0294, 0.6018], ["O", 0.8054, 0.6024, 0.5192], ["O", 0.1001, 0.589, 0.6547], ["O", 0.0436, 0.8211, 0.8696], ["Si", 0.4832, 0.8949, 0.748], ["O", 0.5403, 0.0388, 0.5531], ["N", 0.3593, 0.134, 0.5127], ["O", 0.5535, 0.9784, 0.9406], ["O", 0.4988, 0.6538, 0.9709], ["N", 0.2938, 0.3503, 0.5423], ["O", 0.7537, 0.5894, 0.5968], ["Si", 0.6016, 0.3504, 0.686], ["Si", 0.6102, 0.0964, 0.9326], ["O", 0.4546, 0.0252, 0.7595], ["O", 0.2655, 0.0605, 0.7259], ["N", 0.0093, 0.0183, 0.5589], ["Si", 0.3979, 0.2592, 0.5316], ["N", 0.8984, 0.6509, 0.8535], ["Si", 0.8408, 0.4026, 0.7695], ["O", 0.2202, 0.3981, 0.9093], ["N", 0.7066, 0.0041, 0.6736], ["O", 0.8273, 0.4441, 0.4576], ["N", 0.3678, 0.2418, 0.7288], ["O", 0.7175, 0.073, 0.7495], ["N", 0.6379, 0.3767, 0.9213], ["Si", 0.3183, 0.7133, 0.7234], ["N", 0.4858, 0.2489, 0.5697], ["N", 0.1814, 0.1948, 0.6746], ["Si", 0.2741, 0.418, 0.8052], ["O", 0.2876, 0.411, 0.6868], ["Si", 0.5151, 0.5491, 0.7388], ["N", 0.9093, 0.1966, 0.555], ["O", 0.7074, 0.4204, 0.67], ["Si", 0.4883, 0.6692, 0.9265], ["Si", 0.8118, 0.9529, 0.9193], ["O", 0.161, 0.7505, 0.6083], ["Si", 0.2342, 0.65, 0.917], ["N", 0.3689, 0.8491, 0.7219], ["Si", 0.7917, 0.9426, 0.6377], ["Si", 0.7453, 0.6868, 0.6291], ["Si", 0.6385, 0.4912, 0.8927], ["N", 0.2576, 0.1735, 0.9229], ["N", 0.1945, 0.9645, 0.5086], ["Si", 0.5442, 0.2714, 0.9173], ["Si", 0.553, 0.7073, 0.8051], ["O", 0.2922, 0.8078, 0.5492], ["N", 0.8071, 0.7072, 0.7807], ["O", 0.7424, 0.0654, 0.9359], ["Si", 0.0255, 0.3422, 0.8242], ["N", 0.66, 0.7296, 0.8391], ["O", 0.159, 0.9977, 0.9088], ["Si", 0.8873, 0.8206, 0.7689], ["N", 0.789, 0.0049, 0.5244], ["N", 0.4221, 0.9216, 0.4917], ["N", 0.5983, 0.616, 0.4651], ["O", 0.6064, 0.5505, 0.5446], ["Si", 0.8031, 0.7438, 0.8295], ["Si", 0.2222, 0.1011, 0.4965], ["O", 0.7824, 0.0083, 0.4546], ["N", 0.1035, 0.9407, 0.7006], ["Si", 0.7252, 0.962, 0.721], ["N", 0.2719, 0.7504, 0.477], ["O", 0.0909, 0.4227, 0.5533], ["N", 0.2259, 0.4963, 0.4849], ["O", 0.0681, 0.8088, 0.5428], ["N", 0.053, 0.5754, 0.734], ["N", 0.5096, 0.7965, 0.9048], ["N", 0.1337, 0.217, 0.5885], ["Si", 0.1293, 0.1255, 0.9373], ["Si", 0.8626, 0.4884, 0.5007], ["Si", 0.1749, 0.7464, 0.5626], ["O", 0.5888, 0.1627, 0.8915], ["Si", 0.1879, 0.4629, 0.871], ["O", 0.376, 0.8734, 0.9643], ["Si", 0.0475, 0.158, 0.5557], ["O", 0.6123, 0.8895, 0.7309], ["Si", 0.208, 0.666, 0.6418], ["Si", 0.2461, 0.2945, 0.7053], ["N", 0.7654, 0.22, 0.4905], ["Si", 0.4749, 0.0403, 0.5111], ["N", 0.6434, 0.2199, 0.6982], ["Si", 0.3395, 0.4372, 0.507], ["N", 0.7504, 0.8524, 0.8939], ["N", 0.0958, 0.117, 0.9824], ["Si", 0.6399, 0.7794, 0.8854], ["O", 0.0529, 0.8346, 0.9464], ["Si", 0.5891, 0.1473, 0.5753], ["Si", 0.9712, 0.882, 0.6947], ["O", 0.4221, 0.3107, 0.902], ["O", 0.7241, 0.6319, 0.671], ["N", 0.8555, 0.3565, 0.9613], ["N", 0.1632, 0.372, 0.8332], ["Si", 0.0111, 0.614, 0.6875], ["N", 0.405, 0.5679, 0.5117], ["O", 0.1363, 0.3342, 0.7296], ["N", 0.2369, 0.3673, 0.6187], ["O", 0.3925, 0.3715, 0.7902], ["Si", 0.0913, 0.4456, 0.7509], ["Si", 0.5413, 0.5855, 0.5065], ["N", 0.2358, 0.7396, 0.6829], ["Si", 0.3105, 0.3095, 0.9296], ["O", 0.5647, 0.2339, 0.7702], ["Si", 0.0411, 0.6745, 0.854], ["Si", 0.2153, 0.2284, 0.6283], ["N", 0.1898, 0.1124, 0.4493], ["N", 0.404, 0.6084, 0.7271], ["N", 0.1931, 0.6248, 0.9622]]}, "structure_after_r2scan": {"lattice_angstrom": [[12.012, 0.0, 0.0], [0.0, 12.012, 0.0], [0.0, 0.0, 34.879]], "sites_fractional": [["In", 0.0634, 0.0561, 0.4298], ["In", 0.2951, 0.2773, 0.4251], ["In", 0.0043, 0.4892, 0.4312], ["In", 0.2581, 0.7614, 0.4179], ["In", 0.5107, 0.973, 0.4345], ["In", 0.7643, 0.289, 0.4359], ["In", 0.4782, 0.4644, 0.4265], ["In", 0.7163, 0.7012, 0.4393], ["P", 0.1305, 0.375, 0.3879], ["As", 0.3994, 0.1142, 0.3875], ["P", 0.1252, 0.8897, 0.3862], ["As", 0.3801, 0.6208, 0.3835], ["P", 0.634, 0.3741, 0.3864], ["As", 0.8867, 0.1408, 0.393], ["P", 0.6332, 0.8553, 0.3915], ["As", 0.8788, 0.6287, 0.3918], ["In", 0.0066, 0.2534, 0.3442], ["In", 0.2566, 0.0097, 0.344], ["In", 0.0029, 0.7523, 0.3452], ["In", 0.2428, 0.5008, 0.3432], ["In", 0.5112, 0.2485, 0.3441], ["In", 0.7517, 0.002, 0.3497], ["In", 0.5089, 0.7539, 0.3437], ["In", 0.7535, 0.5058, 0.3453], ["P", 0.125, 0.125, 0.3013], ["As", 0.375, 0.375, 0.3013], ["P", 0.125, 0.625, 0.3013], ["As", 0.375, 0.875, 0.3013], ["P", 0.625, 0.125, 0.3013], ["As", 0.875, 0.375, 0.3013], ["P", 0.625, 0.625, 0.3013], ["As", 0.875, 0.875, 0.3013], ["In", 0.004, 0.0, 0.2583], ["In", 0.246, 0.25, 0.2583], ["In", 0.004, 0.5, 0.2583], ["In", 0.246, 0.75, 0.2583], ["In", 0.504, 0.0, 0.2583], ["In", 0.746, 0.25, 0.2583], ["In", 0.504, 0.5, 0.2583], ["In", 0.746, 0.75, 0.2583], ["P", 0.125, 0.375, 0.2152], ["As", 0.375, 0.125, 0.2152], ["P", 0.125, 0.875, 0.2152], ["As", 0.375, 0.625, 0.2152], ["P", 0.625, 0.375, 0.2152], ["As", 0.875, 0.125, 0.2152], ["P", 0.625, 0.875, 0.2152], ["As", 0.875, 0.625, 0.2152], ["In", 0.004, 0.25, 0.1722], ["In", 0.246, 0.0, 0.1722], ["In", 0.004, 0.75, 0.1722], ["In", 0.246, 0.5, 0.1722], ["In", 0.504, 0.25, 0.1722], ["In", 0.746, 0.0, 0.1722], ["In", 0.504, 0.75, 0.1722], ["In", 0.746, 0.5, 0.1722], ["P", 0.125, 0.125, 0.1291], ["As", 0.375, 0.375, 0.1291], ["P", 0.125, 0.625, 0.1291], ["As", 0.375, 0.875, 0.1291], ["P", 0.625, 0.125, 0.1291], ["As", 0.875, 0.375, 0.1291], ["P", 0.625, 0.625, 0.1291], ["As", 0.875, 0.875, 0.1291], ["In", 0.0002, 0.0012, 0.0864], ["In", 0.2374, 0.2568, 0.0854], ["In", 0.0016, 0.5039, 0.0834], ["In", 0.242, 0.751, 0.0887], ["In", 0.5092, 0.997, 0.0869], ["In", 0.7389, 0.2524, 0.0862], ["In", 0.5037, 0.5053, 0.0866], ["In", 0.752, 0.7418, 0.0828], ["P", 0.114, 0.3747, 0.0387], ["As", 0.3737, 0.1226, 0.047], ["P", 0.1151, 0.8603, 0.0439], ["As", 0.3579, 0.617, 0.0463], ["P", 0.6189, 0.378, 0.0418], ["As", 0.8698, 0.1284, 0.0423], ["P", 0.6214, 0.8715, 0.0402], ["As", 0.889, 0.6267, 0.0308], ["In", 0.9861, 0.2514, 0.9937], ["In", 0.2148, 0.0192, 0.0138], ["In", 0.0713, 0.7094, 0.9898], ["In", 0.2567, 0.4822, 0.9955], ["In", 0.4732, 0.2656, 0.0035], ["In", 0.7745, 0.9732, 0.0029], ["In", 0.4575, 0.7713, 0.0073], ["In", 0.7816, 0.4533, 0.0008], ["O", 0.214, 0.4732, 0.7721], ["N", 0.186, 0.6244, 0.5383], ["N", 0.1412, 0.5828, 0.8801], ["O", 0.0549, 0.9823, 0.8228], ["N", 0.3174, 0.5794, 0.6285], ["Si", 0.6846, 0.1906, 0.745], ["Si", 0.2823, 0.0642, 0.8857], ["O", 0.7043, 0.2036, 0.5624], ["O", 0.9695, 0.4157, 0.8533], ["Si", 0.281, 0.6274, 0.5012], ["N", 0.6066, 0.5951, 0.7711], ["Si", 0.1193, 0.5098, 0.5197], ["N", 0.0057, 0.5072, 0.492], ["O", 0.4516, 0.3494, 0.5006], ["Si", 0.8723, 0.049, 0.5602], ["Si", 0.1034, 0.6704, 0.7642], ["O", 0.3809, 0.9768, 0.8934], ["N", 0.5034, 0.3222, 0.6496], ["Si", 0.428, 0.5517, 0.8594], ["O", 0.5059, 0.8052, 0.7854], ["Si", 0.1136, 0.0987, 0.8322], ["O", 0.4857, 0.0619, 0.69], ["Si", 0.1899, 0.0447, 0.6878], ["N", 0.4723, 0.4305, 0.6475], ["Si", 0.0681, 0.9301, 0.523], ["O", 0.8603, 0.8994, 0.9593], ["N", 0.5743, 0.1258, 0.6239], ["N", 0.5844, 0.0742, 0.4781], ["Si", 0.862, 0.5003, 0.8485], ["Si", 0.8011, 0.2617, 0.5356], ["O", 0.1284, 0.1736, 0.5178], ["O", 0.8023, 0.7962, 0.478], ["O", 0.9209, 0.9275, 0.6562], ["Si", 0.255, 0.8639, 0.6905], ["N", 0.783, 0.4662, 0.8863], ["Si", 0.7233, 0.0816, 0.4873], ["N", 0.9083, 0.0067, 0.8825], ["Si", 0.4712, 0.3023, 0.754], ["O", 0.342, 0.1541, 0.6231], ["Si", 0.3293, 0.4532, 0.6439], ["O", 0.8343, 0.2394, 0.8898], ["Si", 0.461, 0.2146, 0.6189], ["O", 0.09, 0.6414, 0.8101], ["O", 0.2313, 0.7017, 0.759], ["Si", 0.3027, 0.8648, 0.5041], ["Si", 0.6082, 0.0926, 0.6696], ["Si", 0.9339, 0.1527, 0.8811], ["N", 0.8604, 0.8872, 0.7285], ["Si", 0.7885, 0.5062, 0.6865], ["N", 0.5447, 0.4002, 0.7269], ["Si", 0.401, 0.0865, 0.726], ["O", 0.0219, 0.7778, 0.7602], ["N", 0.3786, 0.5968, 0.9028], ["N", 0.7968, 0.4756, 0.8057], ["Si", 0.7449, 0.5299, 0.552], ["O", 0.7856, 0.2722, 0.7607], ["O", 0.2725, 0.9659, 0.66], ["O", 0.318, 0.4798, 0.8438], ["N", 0.3408, 0.3434, 0.9728], ["N", 0.7552, 0.8074, 0.622], ["Si", 0.9587, 0.9188, 0.8473], ["O", 0.9784, 0.7332, 0.6874], ["O", 0.0305, 0.1741, 0.913], ["Si", 0.1283, 0.8503, 0.909], ["Si", 0.8436, 0.9193, 0.4848], ["N", 0.8762, 0.8537, 0.8163], ["O", 0.9163, 0.516, 0.6731], ["N", 0.007, 0.1927, 0.8376], ["N", 0.8073, 0.4056, 0.5377], ["O", 0.4515, 0.6434, 0.8274], ["O", 0.9827, 0.9302, 0.4846], ["O", 0.2355, 0.7731, 0.9016], ["Si", 0.7916, 0.3464, 0.9171], ["N", 0.989, 0.3755, 0.7777], ["Si", 0.1905, 0.3451, 0.5753], ["N", 0.5589, 0.1883, 0.9586], ["Si", 0.4487, 0.8993, 0.9246], ["Si", 0.7491, 0.5725, 0.7718], ["N", 0.2435, 0.1002, 0.8421], ["N", 0.7951, 0.4904, 0.7352], ["O", 0.6172, 0.6129, 0.9074], ["O", 0.5394, 0.4742, 0.8613], ["O", 0.8107, 0.0203, 0.6008], ["O", 0.8103, 0.5972, 0.5179], ["O", 0.1015, 0.5811, 0.6522], ["O", 0.0467, 0.8106, 0.8686], ["Si", 0.4882, 0.883, 0.7472], ["O", 0.5477, 0.0354, 0.5511], ["N", 0.3659, 0.1332, 0.5132], ["O", 0.5552, 0.9692, 0.9387], ["O", 0.5029, 0.6452, 0.9698], ["N", 0.2951, 0.3441, 0.5426], ["O", 0.7582, 0.5824, 0.5953], ["Si", 0.6035, 0.3392, 0.6846], ["Si", 0.6135, 0.0865, 0.9314], ["O", 0.4587, 0.0118, 0.7597], ["O", 0.2705, 0.0477, 0.7261], ["N", 0.0141, 0.0148, 0.5574], ["Si", 0.4036, 0.2565, 0.5339], ["N", 0.9031, 0.6395, 0.8523], ["Si", 0.845, 0.3921, 0.7682], ["O", 0.2234, 0.3872, 0.9083], ["N", 0.713, 0.9944, 0.6731], ["O", 0.8354, 0.4394, 0.457], ["N", 0.373, 0.2284, 0.7293], ["O", 0.7231, 0.062, 0.7489], ["N", 0.6424, 0.3671, 0.9201], ["Si", 0.3223, 0.7011, 0.7232], ["N", 0.489, 0.2414, 0.5718], ["N", 0.1883, 0.1833, 0.6744], ["Si", 0.2794, 0.4059, 0.8043], ["O", 0.2924, 0.3992, 0.6874], ["Si", 0.5184, 0.5352, 0.7384], ["N", 0.9118, 0.1911, 0.5547], ["O", 0.7121, 0.4077, 0.6695], ["Si", 0.4913, 0.6604, 0.9255], ["Si", 0.8156, 0.9401, 0.918], ["O", 0.1706, 0.7449, 0.6081], ["Si", 0.2387, 0.64, 0.9155], ["N", 0.374, 0.8365, 0.7213], ["Si", 0.7966, 0.9333, 0.6366], ["Si", 0.7482, 0.678, 0.6279], ["Si", 0.6436, 0.4815, 0.8916], ["N", 0.2606, 0.1635, 0.9207], ["N", 0.1969, 0.9653, 0.5047], ["Si", 0.5485, 0.262, 0.9168], ["Si", 0.558, 0.6947, 0.8039], ["O", 0.2949, 0.8115, 0.5479], ["N", 0.8101, 0.6963, 0.7799], ["O", 0.745, 0.0526, 0.934], ["Si", 0.0294, 0.3311, 0.823], ["N", 0.664, 0.7165, 0.8382], ["O", 0.1621, 0.9875, 0.907], ["Si", 0.8912, 0.8083, 0.7679], ["N", 0.7941, 0.0001, 0.5225], ["N", 0.4246, 0.9221, 0.4897], ["N", 0.5904, 0.5906, 0.4611], ["O", 0.6119, 0.5416, 0.5427], ["Si", 0.8069, 0.7329, 0.8288], ["Si", 0.2296, 0.1045, 0.4957], ["O", 0.7869, 0.0058, 0.453], ["N", 0.108, 0.9295, 0.6996], ["Si", 0.7302, 0.9516, 0.7201], ["N", 0.2763, 0.7476, 0.4762], ["O", 0.0974, 0.4248, 0.5559], ["N", 0.2314, 0.4928, 0.4866], ["O", 0.074, 0.8087, 0.5424], ["N", 0.06, 0.5635, 0.7325], ["N", 0.5142, 0.7865, 0.9034], ["N", 0.1332, 0.2157, 0.5895], ["Si", 0.133, 0.1158, 0.9359], ["Si", 0.87, 0.483, 0.5001], ["Si", 0.1805, 0.747, 0.5622], ["O", 0.5921, 0.1541, 0.8907], ["Si", 0.1909, 0.451, 0.8699], ["O", 0.3784, 0.8619, 0.9616], ["Si", 0.0506, 0.1544, 0.5556], ["O", 0.6175, 0.879, 0.7303], ["Si", 0.2127, 0.6557, 0.641], ["Si", 0.2528, 0.2826, 0.7052], ["N", 0.7691, 0.2162, 0.4901], ["Si", 0.4803, 0.039, 0.5096], ["N", 0.6484, 0.2093, 0.6978], ["Si", 0.3451, 0.4358, 0.5096], ["N", 0.7567, 0.8371, 0.8926], ["N", 0.1013, 0.1114, 0.9813], ["Si", 0.6448, 0.7644, 0.8847], ["O", 0.0595, 0.8261, 0.9455], ["Si", 0.5931, 0.1413, 0.5754], ["Si", 0.9759, 0.8706, 0.6936], ["O", 0.4265, 0.3014, 0.9017], ["O", 0.7309, 0.621, 0.6697], ["N", 0.859, 0.3479, 0.9598], ["N", 0.1676, 0.3607, 0.832], ["Si", 0.0157, 0.6026, 0.6861], ["N", 0.4079, 0.5668, 0.5141], ["O", 0.1439, 0.3188, 0.731], ["N", 0.2522, 0.3558, 0.6191], ["O", 0.3983, 0.3599, 0.7898], ["Si", 0.0979, 0.4336, 0.75], ["Si", 0.5438, 0.5733, 0.5045], ["N", 0.2387, 0.7275, 0.683], ["Si", 0.3139, 0.2984, 0.9286], ["O", 0.5704, 0.2211, 0.77], ["Si", 0.0451, 0.6621, 0.8529], ["Si", 0.222, 0.2183, 0.6278], ["N", 0.2081, 0.1356, 0.449], ["N", 0.4076, 0.5965, 0.7276], ["N", 0.2001, 0.6162, 0.9607]]}, "definitions": "The barrier for holes is the channel's valence edge less the insulator's, and that for electrons is the insulator's conduction edge less the channel's. By our own rule, the glass's valence edge passes over one filled level for every 20 anions, which in oxides usually puts it 0.2 to 0.7 eV under the highest, and with nitrogen can put it further. Its conduction edge passes over up to as many empty levels that are spread over fewer than ten atoms.", "run_times": ["r²SCAN and HSE06 on the channel's crystal in our DFT code (8 atoms): 118 s on 16 vCPUs (AMD EPYC).", "melt, quench and vibrations of the glass with PET-MAD, 6 runs (125 atoms): 1,807 to 3,124 s each on 4 vCPUs (AMD EPYC).", "r²SCAN relaxation of the glass in our DFT code, 5 runs (125 atoms): 89 to 434 s each on 16 vCPUs (AMD EPYC).", "levels of the glass in our DFT code, once with HSE06 and twice with dielectric-dependent PBE0, 5 runs (125 atoms): 281 to 481 s each on 16 vCPUs (AMD EPYC, Intel Xeon).", "r²SCAN relaxation of the glass in our DFT code, with no result: 279 s on 16 vCPUs (AMD EPYC).", "melt and quench of the insulator on the channel with PET-MAD, 10 runs (277 atoms): 566 to 2,884 s each on 16 vCPUs (AMD EPYC, Intel Xeon).", "r²SCAN relaxation of the stack in our DFT code, 10 runs (277 atoms): 284 to 769 s each on 16 vCPUs (AMD EPYC, Intel Xeon)."]}